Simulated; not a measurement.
{"formula": "Mg3TiPt2", "space_group": "Fd-3m", "property": "optical response and colour of a metal", "method": {"name": "r²SCAN", "program": "dft", "known_error": "In our tests on 21 metals, its reflectance near 633 nm missed the measured one by 4 percentage points in the median, but by 19 to 28 in copper, TiN and AuAl₂, and in an earlier test by 38 in VN."}, "notes": ["The spectrum is that of independent particles, without local fields or spin–orbit coupling. The free electrons' damping isn't calculated, but taken as 0.1 eV. The transitions between bands are smeared by 0.1 eV, and their lifetimes, which would smooth peaks and dips, are left out.", "A reflectance is a flat surface's at normal incidence, and the colour is that of its mirror reflection in daylight. They and ε are means over polarisations. The film is free-standing and has that mean ε, and the sunlight is AM1.5G. The sphere is far smaller than the wavelength, and a value for a range is a mean over photon energy.", "The lowest plasmon is taken as the first energy at which ε₁ rises through zero with an ε₂ under 2, or under 5 if that zero is sharp. The strongest peak of energy loss can lie far higher. Over 8 eV ε₁ often grazes zero, so the plasmon can be many eV wide, and another zero could have counted. Its energy hasn't been tested against measurement."], "structure": {"origin_choice": 2, "cell": {"a": 11.963}, "sites": [["Mg", "48f", 0.4308, 0.125, 0.125], ["Ti", "16c", 0, 0, 0], ["Pt", "32e", 0.2138, 0.2138, 0.2138]], "relaxed_in": "r²SCAN", "starting_structure": "a guess, made by putting other elements into another crystal's structure, and relaxing or resizing it with learned potentials"}, "values": {"unscreened_plasma_energy_of_free_electrons_eV": 2.66, "lowest_plasmon_eV": 12.06, "interband_onset_eV": null, "reflectance_percent": {"450 nm": 57, "550 nm": 61, "633 nm": 60, "650 nm": 60}, "permittivity_at_633_nm": {"ε1": -2.3, "ε2": 27}, "interband_ε2": {"0.5 eV": 26, "0.75 eV": 37, "1 eV": 31, "1.25 eV": 42, "1.5 eV": 38, "2 eV": 25, "3 eV": 14, "5 eV": 6.8}, "plasmonic_quality_−ε1/ε2_at_633_nm": 0.09, "colour_CIELAB": {"L*": 82, "a*": -2, "b*": 2, "C*": 3}, "sunlight_absorbed_by_an_opaque_piece_percent": 41, "daylight_through_a_10_nm_film_percent": 18, "absorption_of_a_small_sphere_in_water_um2_per_um3": {"400 to 700 nm": 14, "700 to 1350 nm": 3.6}, "mean_interband_ε2_from_800_to_2500_nm": 35}, "ground_state": {"method": "r²SCAN", "program": "dft", "energy_above_hull_meV_per_atom": 0, "magnetic_order": "none"}, "notes_on_the_results": {"notes": ["The mean ε₁ first rises through zero at 0.52 eV, but with an ε₂ of 29 that is too damped to count as a plasmon. The lowest zero that is sharp, or has little loss, is the plasmon at 12.06 eV.", "Up to 8 eV, the mean ε₂ of the transitions between bands has a local peak of 44 at 1.4 eV. It is already over 1 at 0.3 eV, the lowest energy that is looked at, so no onset is given. A clear window, in which it stays under 1 just above the plasmon, is looked for only where the plasmon lies under 5 eV.", "The absorption of a small sphere of it in water has no strong, clear peak between 0.5 and 5 eV, but rises to 78 μm² per μm³ by 5 eV. The sphere's plasmon needs ε₁ near −3.5 and a small ε₂."]}, "run_times": {"this_property": ["r²SCAN single point with independent-particle optics (24 atoms, 5×5×5 k-mesh, 343 bands, k·p interpolation between the k-points): 4.2 min on 4 vCPUs (Intel Xeon)."]}}